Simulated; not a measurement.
{"series": "a molecule that takes the H off one passivated site (at H114, a dangling bond on Si, backed by two Si and one O) in a stack of HfO₂/SiO₂ on Si(001), by the molecule", "what_changes": "the molecule", "about": "These values are gathered from the members' own records, and the series may have further members that aren't given here. A pair of members is compared in the methods that have both. The methods disagree on it if two put it in opposite orders, each by more than any stated margin, and it's otherwise too close to tell if one is within that margin. Signs are counted likewise. A percentage is null where the mean size is within the margin. Agreement between methods doesn't show that they're right.", "quantities": [{"quantity": "the barrier from the start, in eV", "methods_and_checks": [{"for": ["HCl"], "about": "Plane-wave PAW DFT, with waves that fade out about a cutoff of 510 eV and end at 561, the one k-point (¼, ¼, ¼) and 0.01 eV of Gaussian smearing. A learned potential proposed each route, and r²SCAN and HSE06 each relaxed its ends and its elastic band, unless a member's note says otherwise. The other hybrids are single points on HSE06's path, and the other functionals on r²SCAN's. Each member has its own lowest route, so the partner atoms can differ, as well as what the series changes. A route has a start and an end. Each is this route's own local minimum, with the reactants or the products side by side, and their lowest form can lie well under it. A site alone was relaxed once from the clean stack's structure, with no search for lower forms. Against 10 measured activation energies of H₂'s reaction with dangling bonds and of the H's loss, with zero-point terms, HSE06 was 0.35 eV off on average (16% of their size). That missed our marks, but beat predicting no change between like cases. The others' mean misses were: HISS 0.36 eV (17%), r²SCAN 0.39 eV (18%). At the Si and Ge of a channel, its barriers counted from H₂ in the gas were on average 0.33 eV too low (21%), and its energies to free an H atom 0.48 eV too high (18%). Some of the measured barriers count from H₂ dissolved in the oxide, which could move that first error by 0.1 eV (6%) either way. Those are all in Si, SiGe, SiC or SiO₂, and no other material's, passivant's or step's energy was checked."}, {"for": ["H₂", "H₂O", "H₂S", "NH₃"], "about": "Plane-wave PAW DFT, with waves that fade out about a cutoff of 510 eV and end at 561, the one k-point (¼, ¼, ¼) and 0.01 eV of Gaussian smearing. A learned potential proposed each route, and r²SCAN and HSE06 each relaxed its ends and its elastic band, unless a member's note says otherwise. The other hybrids are single points on HSE06's path, and the other functionals on r²SCAN's. Each member has its own lowest route, so the partner atoms can differ, as well as what the series changes. A route has a start and an end. Each is this route's own local minimum, with the reactants or the products side by side, and their lowest form can lie well under it. Against 10 measured activation energies of H₂'s reaction with dangling bonds and of the H's loss, with zero-point terms, HSE06 was 0.35 eV off on average (16% of their size). That missed our marks, but beat predicting no change between like cases. The others' mean misses were: HISS 0.36 eV (17%), r²SCAN 0.39 eV (18%). At the Si and Ge of a channel, its barriers counted from H₂ in the gas were on average 0.33 eV too low (21%), and its energies to free an H atom 0.48 eV too high (18%). Some of the measured barriers count from H₂ dissolved in the oxide, which could move that first error by 0.1 eV (6%) either way. Those are all in Si, SiGe, SiC or SiO₂, and no other material's, passivant's or step's energy was checked."}], "members": [{"member": "HCl", "HSE06": 1.14, "HISS": 1.24, "r²SCAN": 0.95, "r²SCAN+rVV10": 0.93, "RPBE": 0.85}, {"member": "H₂", "note": "In r²SCAN another route's start, with the reactants placed otherwise, lies 0.68 eV under this one's, so the barrier from there is that much higher.", "HSE06": 1.66, "HISS": 1.81, "r²SCAN": 1.61, "r²SCAN+rVV10": 1.6, "RPBE": 1.55}, {"member": "H₂O", "note": "In HSE06 the molecule starts bonded to Hf266, 1.16 eV under the separated parts, so the barrier from the start includes freeing it from there. In r²SCAN the path passes a well of at least 0.24 eV, so it is more than one step, and only one of its tops was climbed. In r²SCAN another route's end, with the products placed otherwise, lies 0.60 eV under this one's, so the barrier from there is that much higher.", "HSE06": 2.41, "HISS": 2.6, "r²SCAN": 2.41, "r²SCAN+rVV10": 2.43, "RPBE": 2.26}, {"member": "H₂S", "note": "In r²SCAN another route's end, with the products placed otherwise, lies 0.10 eV under this one's, so the barrier from there is that much higher.", "HSE06": 1.67, "HISS": 1.79, "r²SCAN": 1.57, "r²SCAN+rVV10": 1.55, "RPBE": 1.49}, {"member": "NH₃", "note": "In HSE06 the molecule starts bonded to Hf266, 1.30 eV under the separated parts, so the barrier from the start includes freeing it from there. In r²SCAN another route's end, with the products placed otherwise, lies 0.57 eV under this one's, so the barrier from there is that much higher.", "HSE06": 2.67, "HISS": 2.88, "r²SCAN": 2.7, "r²SCAN+rVV10": 2.72, "RPBE": 2.5}], "agreement": {"margin": 0.05, "all methods": {"on_each_member's_sign": {"agree": 5, "disagree": 0}, "on_each_pair's_order": {"agree": 9, "disagree": 0, "too_close_to_tell": 1}}, "HISS against HSE06": {"on_each_member's_sign": {"agree": 5, "disagree": 0}, "on_each_pair's_order": {"agree": 9, "disagree": 0, "too_close_to_tell": 1}, "mean_difference": 0.154, "mean_absolute_difference_as_percent_of_the_mean_size": 8.1, "mean_absolute_difference_in_changes_between_members_as_percent_of_their_mean_size": 7.6}, "r²SCAN against HSE06": {"on_each_member's_sign": {"agree": 5, "disagree": 0}, "on_each_pair's_order": {"agree": 9, "disagree": 0, "too_close_to_tell": 1}, "mean_difference": -0.062, "mean_absolute_difference_as_percent_of_the_mean_size": 3.9, "mean_absolute_difference_in_changes_between_members_as_percent_of_their_mean_size": 14.2}, "r²SCAN+rVV10 against HSE06": {"on_each_member's_sign": {"agree": 5, "disagree": 0}, "on_each_pair's_order": {"agree": 9, "disagree": 0, "too_close_to_tell": 1}, "mean_difference": -0.064, "mean_absolute_difference_as_percent_of_the_mean_size": 4.8, "mean_absolute_difference_in_changes_between_members_as_percent_of_their_mean_size": 17.3}, "RPBE against HSE06": {"on_each_member's_sign": {"agree": 5, "disagree": 0}, "on_each_pair's_order": {"agree": 9, "disagree": 0, "too_close_to_tell": 1}, "mean_difference": -0.18, "mean_absolute_difference_as_percent_of_the_mean_size": 9.4, "mean_absolute_difference_in_changes_between_members_as_percent_of_their_mean_size": 10.2}}}, {"quantity": "the reverse barrier, in eV", "methods_and_checks": [{"for": ["HCl"], "about": "Plane-wave PAW DFT, with waves that fade out about a cutoff of 510 eV and end at 561, the one k-point (¼, ¼, ¼) and 0.01 eV of Gaussian smearing. A learned potential proposed each route, and r²SCAN and HSE06 each relaxed its ends and its elastic band, unless a member's note says otherwise. The other hybrids are single points on HSE06's path, and the other functionals on r²SCAN's. Each member has its own lowest route, so the partner atoms can differ, as well as what the series changes. A route has a start and an end. Each is this route's own local minimum, with the reactants or the products side by side, and their lowest form can lie well under it. A site alone was relaxed once from the clean stack's structure, with no search for lower forms. Against 10 measured activation energies of H₂'s reaction with dangling bonds and of the H's loss, with zero-point terms, HSE06 was 0.35 eV off on average (16% of their size). That missed our marks, but beat predicting no change between like cases. The others' mean misses were: HISS 0.36 eV (17%), r²SCAN 0.39 eV (18%). At the Si and Ge of a channel, its barriers counted from H₂ in the gas were on average 0.33 eV too low (21%), and its energies to free an H atom 0.48 eV too high (18%). Some of the measured barriers count from H₂ dissolved in the oxide, which could move that first error by 0.1 eV (6%) either way. Those are all in Si, SiGe, SiC or SiO₂, and no other material's, passivant's or step's energy was checked."}, {"for": ["H₂", "H₂O", "H₂S", "NH₃"], "about": "Plane-wave PAW DFT, with waves that fade out about a cutoff of 510 eV and end at 561, the one k-point (¼, ¼, ¼) and 0.01 eV of Gaussian smearing. A learned potential proposed each route, and r²SCAN and HSE06 each relaxed its ends and its elastic band, unless a member's note says otherwise. The other hybrids are single points on HSE06's path, and the other functionals on r²SCAN's. Each member has its own lowest route, so the partner atoms can differ, as well as what the series changes. A route has a start and an end. Each is this route's own local minimum, with the reactants or the products side by side, and their lowest form can lie well under it. Against 10 measured activation energies of H₂'s reaction with dangling bonds and of the H's loss, with zero-point terms, HSE06 was 0.35 eV off on average (16% of their size). That missed our marks, but beat predicting no change between like cases. The others' mean misses were: HISS 0.36 eV (17%), r²SCAN 0.39 eV (18%). At the Si and Ge of a channel, its barriers counted from H₂ in the gas were on average 0.33 eV too low (21%), and its energies to free an H atom 0.48 eV too high (18%). Some of the measured barriers count from H₂ dissolved in the oxide, which could move that first error by 0.1 eV (6%) either way. Those are all in Si, SiGe, SiC or SiO₂, and no other material's, passivant's or step's energy was checked."}], "members": [{"member": "HCl", "HSE06": 1.4, "HISS": 1.49, "r²SCAN": 1.26, "r²SCAN+rVV10": 1.22, "RPBE": 1.19}, {"member": "H₂", "note": "In r²SCAN another route's start, with the reactants placed otherwise, lies 0.68 eV under this one's, so the barrier from there is that much higher.", "HSE06": 2.28, "HISS": 2.45, "r²SCAN": 2.29, "r²SCAN+rVV10": 2.3, "RPBE": 2.26}, {"member": "H₂O", "note": "In HSE06 the molecule starts bonded to Hf266, 1.16 eV under the separated parts, so the barrier from the start includes freeing it from there. In r²SCAN the path passes a well of at least 0.24 eV, so it is more than one step, and only one of its tops was climbed. In r²SCAN another route's end, with the products placed otherwise, lies 0.60 eV under this one's, so the barrier from there is that much higher.", "HSE06": 1.4, "HISS": 1.53, "r²SCAN": 1.41, "r²SCAN+rVV10": 1.4, "RPBE": 1.33}, {"member": "H₂S", "note": "In r²SCAN another route's end, with the products placed otherwise, lies 0.10 eV under this one's, so the barrier from there is that much higher.", "HSE06": 1.14, "HISS": 1.18, "r²SCAN": 1.03, "r²SCAN+rVV10": 1.01, "RPBE": 1.07}, {"member": "NH₃", "note": "In HSE06 the molecule starts bonded to Hf266, 1.30 eV under the separated parts, so the barrier from the start includes freeing it from there. In r²SCAN another route's end, with the products placed otherwise, lies 0.57 eV under this one's, so the barrier from there is that much higher.", "HSE06": 1.02, "HISS": 1.17, "r²SCAN": 1.07, "r²SCAN+rVV10": 1.07, "RPBE": 0.92}], "agreement": {"margin": 0.05, "all methods": {"on_each_member's_sign": {"agree": 5, "disagree": 0}, "on_each_pair's_order": {"agree": 8, "disagree": 1, "too_close_to_tell": 1}}, "HISS against HSE06": {"on_each_member's_sign": {"agree": 5, "disagree": 0}, "on_each_pair's_order": {"agree": 8, "disagree": 0, "too_close_to_tell": 2}, "mean_difference": 0.116, "mean_absolute_difference_as_percent_of_the_mean_size": 8.0, "mean_absolute_difference_in_changes_between_members_as_percent_of_their_mean_size": 11.5}, "r²SCAN against HSE06": {"on_each_member's_sign": {"agree": 5, "disagree": 0}, "on_each_pair's_order": {"agree": 8, "disagree": 0, "too_close_to_tell": 2}, "mean_difference": -0.036, "mean_absolute_difference_as_percent_of_the_mean_size": 4.4, "mean_absolute_difference_in_changes_between_members_as_percent_of_their_mean_size": 18.0}, "r²SCAN+rVV10 against HSE06": {"on_each_member's_sign": {"agree": 5, "disagree": 0}, "on_each_pair's_order": {"agree": 8, "disagree": 1, "too_close_to_tell": 1}, "mean_difference": -0.048, "mean_absolute_difference_as_percent_of_the_mean_size": 5.2, "mean_absolute_difference_in_changes_between_members_as_percent_of_their_mean_size": 21.9}, "RPBE against HSE06": {"on_each_member's_sign": {"agree": 5, "disagree": 0}, "on_each_pair's_order": {"agree": 9, "disagree": 0, "too_close_to_tell": 1}, "mean_difference": -0.094, "mean_absolute_difference_as_percent_of_the_mean_size": 6.5, "mean_absolute_difference_in_changes_between_members_as_percent_of_their_mean_size": 14.7}}}, {"quantity": "the reaction energy, in eV", "methods_and_checks": [{"for": ["HCl"], "about": "Plane-wave PAW DFT, with waves that fade out about a cutoff of 510 eV and end at 561, the one k-point (¼, ¼, ¼) and 0.01 eV of Gaussian smearing. A learned potential proposed each route, and r²SCAN and HSE06 each relaxed its ends and its elastic band, unless a member's note says otherwise. The other hybrids are single points on HSE06's path, and the other functionals on r²SCAN's. Each member has its own lowest route, so the partner atoms can differ, as well as what the series changes. A route has a start and an end. Each is this route's own local minimum, with the reactants or the products side by side, and their lowest form can lie well under it. A site alone was relaxed once from the clean stack's structure, with no search for lower forms. Against 10 measured activation energies of H₂'s reaction with dangling bonds and of the H's loss, with zero-point terms, HSE06 was 0.35 eV off on average (16% of their size). That missed our marks, but beat predicting no change between like cases. The others' mean misses were: HISS 0.36 eV (17%), r²SCAN 0.39 eV (18%). At the Si and Ge of a channel, its barriers counted from H₂ in the gas were on average 0.33 eV too low (21%), and its energies to free an H atom 0.48 eV too high (18%). Some of the measured barriers count from H₂ dissolved in the oxide, which could move that first error by 0.1 eV (6%) either way. Those are all in Si, SiGe, SiC or SiO₂, and no other material's, passivant's or step's energy was checked."}, {"for": ["H₂", "H₂O", "H₂S", "NH₃"], "about": "Plane-wave PAW DFT, with waves that fade out about a cutoff of 510 eV and end at 561, the one k-point (¼, ¼, ¼) and 0.01 eV of Gaussian smearing. A learned potential proposed each route, and r²SCAN and HSE06 each relaxed its ends and its elastic band, unless a member's note says otherwise. The other hybrids are single points on HSE06's path, and the other functionals on r²SCAN's. Each member has its own lowest route, so the partner atoms can differ, as well as what the series changes. A route has a start and an end. Each is this route's own local minimum, with the reactants or the products side by side, and their lowest form can lie well under it. Against 10 measured activation energies of H₂'s reaction with dangling bonds and of the H's loss, with zero-point terms, HSE06 was 0.35 eV off on average (16% of their size). That missed our marks, but beat predicting no change between like cases. The others' mean misses were: HISS 0.36 eV (17%), r²SCAN 0.39 eV (18%). At the Si and Ge of a channel, its barriers counted from H₂ in the gas were on average 0.33 eV too low (21%), and its energies to free an H atom 0.48 eV too high (18%). Some of the measured barriers count from H₂ dissolved in the oxide, which could move that first error by 0.1 eV (6%) either way. Those are all in Si, SiGe, SiC or SiO₂, and no other material's, passivant's or step's energy was checked."}], "members": [{"member": "HCl", "HSE06": -0.27, "HISS": -0.26, "r²SCAN": -0.31, "r²SCAN+rVV10": -0.29, "RPBE": -0.33}, {"member": "H₂", "note": "In r²SCAN another route's start, with the reactants placed otherwise, lies 0.68 eV under this one's, so the barrier from there is that much higher.", "HSE06": -0.62, "HISS": -0.64, "r²SCAN": -0.69, "r²SCAN+rVV10": -0.69, "RPBE": -0.72}, {"member": "H₂O", "note": "In HSE06 the molecule starts bonded to Hf266, 1.16 eV under the separated parts, so the barrier from the start includes freeing it from there. In r²SCAN the path passes a well of at least 0.24 eV, so it is more than one step, and only one of its tops was climbed. In r²SCAN another route's end, with the products placed otherwise, lies 0.60 eV under this one's, so the barrier from there is that much higher.", "HSE06": 1.01, "HISS": 1.06, "r²SCAN": 1.0, "r²SCAN+rVV10": 1.03, "RPBE": 0.93}, {"member": "H₂S", "note": "In r²SCAN another route's end, with the products placed otherwise, lies 0.10 eV under this one's, so the barrier from there is that much higher.", "HSE06": 0.53, "HISS": 0.61, "r²SCAN": 0.53, "r²SCAN+rVV10": 0.54, "RPBE": 0.42}, {"member": "NH₃", "note": "In HSE06 the molecule starts bonded to Hf266, 1.30 eV under the separated parts, so the barrier from the start includes freeing it from there. In r²SCAN another route's end, with the products placed otherwise, lies 0.57 eV under this one's, so the barrier from there is that much higher.", "HSE06": 1.65, "HISS": 1.71, "r²SCAN": 1.63, "r²SCAN+rVV10": 1.65, "RPBE": 1.58}], "agreement": {"margin": 0.05, "all methods": {"on_each_member's_sign": {"agree": 5, "disagree": 0}, "on_each_pair's_order": {"agree": 10, "disagree": 0}}, "HISS against HSE06": {"on_each_member's_sign": {"agree": 5, "disagree": 0}, "on_each_pair's_order": {"agree": 10, "disagree": 0}, "mean_difference": 0.036, "mean_absolute_difference_as_percent_of_the_mean_size": 5.4, "mean_absolute_difference_in_changes_between_members_as_percent_of_their_mean_size": 4.3}, "r²SCAN against HSE06": {"on_each_member's_sign": {"agree": 5, "disagree": 0}, "on_each_pair's_order": {"agree": 10, "disagree": 0}, "mean_difference": -0.028, "mean_absolute_difference_as_percent_of_the_mean_size": 3.4, "mean_absolute_difference_in_changes_between_members_as_percent_of_their_mean_size": 2.9}, "r²SCAN+rVV10 against HSE06": {"on_each_member's_sign": {"agree": 5, "disagree": 0}, "on_each_pair's_order": {"agree": 10, "disagree": 0}, "mean_difference": -0.012, "mean_absolute_difference_as_percent_of_the_mean_size": 2.9, "mean_absolute_difference_in_changes_between_members_as_percent_of_their_mean_size": 3.6}, "RPBE against HSE06": {"on_each_member's_sign": {"agree": 5, "disagree": 0}, "on_each_pair's_order": {"agree": 10, "disagree": 0}, "mean_difference": -0.084, "mean_absolute_difference_as_percent_of_the_mean_size": 10.3, "mean_absolute_difference_in_changes_between_members_as_percent_of_their_mean_size": 2.2}}}, {"quantity": "the top's height over the separated reactants, with the site neutral, any molecule in the gas and any carrier at the band edge of Si, in eV", "methods_and_checks": [{"for": ["HCl"], "about": "Plane-wave PAW DFT, with waves that fade out about a cutoff of 510 eV and end at 561, the one k-point (¼, ¼, ¼) and 0.01 eV of Gaussian smearing. A learned potential proposed each route, and r²SCAN and HSE06 each relaxed its ends and its elastic band, unless a member's note says otherwise. The other hybrids are single points on HSE06's path, and the other functionals on r²SCAN's. Each member has its own lowest route, so the partner atoms can differ, as well as what the series changes. A route has a start and an end. Each is this route's own local minimum, with the reactants or the products side by side, and their lowest form can lie well under it. A site alone was relaxed once from the clean stack's structure, with no search for lower forms. Against 10 measured activation energies of H₂'s reaction with dangling bonds and of the H's loss, with zero-point terms, HSE06 was 0.35 eV off on average (16% of their size). That missed our marks, but beat predicting no change between like cases. The others' mean misses were: HISS 0.36 eV (17%), r²SCAN 0.39 eV (18%). At the Si and Ge of a channel, its barriers counted from H₂ in the gas were on average 0.33 eV too low (21%), and its energies to free an H atom 0.48 eV too high (18%). Some of the measured barriers count from H₂ dissolved in the oxide, which could move that first error by 0.1 eV (6%) either way. Those are all in Si, SiGe, SiC or SiO₂, and no other material's, passivant's or step's energy was checked."}, {"for": ["H₂", "H₂O", "H₂S", "NH₃"], "about": "Plane-wave PAW DFT, with waves that fade out about a cutoff of 510 eV and end at 561, the one k-point (¼, ¼, ¼) and 0.01 eV of Gaussian smearing. A learned potential proposed each route, and r²SCAN and HSE06 each relaxed its ends and its elastic band, unless a member's note says otherwise. The other hybrids are single points on HSE06's path, and the other functionals on r²SCAN's. Each member has its own lowest route, so the partner atoms can differ, as well as what the series changes. A route has a start and an end. Each is this route's own local minimum, with the reactants or the products side by side, and their lowest form can lie well under it. Against 10 measured activation energies of H₂'s reaction with dangling bonds and of the H's loss, with zero-point terms, HSE06 was 0.35 eV off on average (16% of their size). That missed our marks, but beat predicting no change between like cases. The others' mean misses were: HISS 0.36 eV (17%), r²SCAN 0.39 eV (18%). At the Si and Ge of a channel, its barriers counted from H₂ in the gas were on average 0.33 eV too low (21%), and its energies to free an H atom 0.48 eV too high (18%). Some of the measured barriers count from H₂ dissolved in the oxide, which could move that first error by 0.1 eV (6%) either way. Those are all in Si, SiGe, SiC or SiO₂, and no other material's, passivant's or step's energy was checked."}], "members": [{"member": "HCl", "HSE06": 0.97, "HISS": 0.98, "r²SCAN": 0.55, "r²SCAN+rVV10": 0.21, "RPBE": 1.23}, {"member": "H₂", "note": "In r²SCAN another route's start, with the reactants placed otherwise, lies 0.68 eV under this one's, so the barrier from there is that much higher.", "HSE06": 2.18, "HISS": 2.3, "r²SCAN": 2.12, "r²SCAN+rVV10": 2.02, "RPBE": 2.36}, {"member": "H₂O", "note": "In HSE06 the molecule starts bonded to Hf266, 1.16 eV under the separated parts, so the barrier from the start includes freeing it from there. In r²SCAN the path passes a well of at least 0.24 eV, so it is more than one step, and only one of its tops was climbed. In r²SCAN another route's end, with the products placed otherwise, lies 0.60 eV under this one's, so the barrier from there is that much higher.", "HSE06": 1.25, "HISS": 1.3, "r²SCAN": 1.05, "r²SCAN+rVV10": 0.85, "RPBE": 1.59}, {"member": "H₂S", "note": "In r²SCAN another route's end, with the products placed otherwise, lies 0.10 eV under this one's, so the barrier from there is that much higher.", "HSE06": 1.42, "HISS": 1.42, "r²SCAN": 1.06, "r²SCAN+rVV10": 0.67, "RPBE": 1.86}, {"member": "NH₃", "note": "In HSE06 the molecule starts bonded to Hf266, 1.30 eV under the separated parts, so the barrier from the start includes freeing it from there. In r²SCAN another route's end, with the products placed otherwise, lies 0.57 eV under this one's, so the barrier from there is that much higher.", "HSE06": 1.36, "HISS": 1.44, "r²SCAN": 1.18, "r²SCAN+rVV10": 0.93, "RPBE": 1.74}], "agreement": {"margin": 0.05, "all methods": {"on_each_member's_sign": {"agree": 5, "disagree": 0}, "on_each_pair's_order": {"agree": 8, "disagree": 2}}, "HISS against HSE06": {"on_each_member's_sign": {"agree": 5, "disagree": 0}, "on_each_pair's_order": {"agree": 9, "disagree": 0, "too_close_to_tell": 1}, "mean_difference": 0.052, "mean_absolute_difference_as_percent_of_the_mean_size": 3.6, "mean_absolute_difference_in_changes_between_members_as_percent_of_their_mean_size": 12.0}, "r²SCAN against HSE06": {"on_each_member's_sign": {"agree": 5, "disagree": 0}, "on_each_pair's_order": {"agree": 8, "disagree": 1, "too_close_to_tell": 1}, "mean_difference": -0.244, "mean_absolute_difference_as_percent_of_the_mean_size": 17.0, "mean_absolute_difference_in_changes_between_members_as_percent_of_their_mean_size": 34.7}, "r²SCAN+rVV10 against HSE06": {"on_each_member's_sign": {"agree": 5, "disagree": 0}, "on_each_pair's_order": {"agree": 8, "disagree": 2}, "mean_difference": -0.5, "mean_absolute_difference_as_percent_of_the_mean_size": 34.8, "mean_absolute_difference_in_changes_between_members_as_percent_of_their_mean_size": 59.8}, "RPBE against HSE06": {"on_each_member's_sign": {"agree": 5, "disagree": 0}, "on_each_pair's_order": {"agree": 10, "disagree": 0}, "mean_difference": 0.32, "mean_absolute_difference_as_percent_of_the_mean_size": 22.3, "mean_absolute_difference_in_changes_between_members_as_percent_of_their_mean_size": 24.7}}}]}